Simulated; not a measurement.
{"formula": "NdN", "space_group": "Fm-3m", "property": "relaxed structure and ground state", "method": {"name": "PBE", "program": "our DFT code", "in_general": "The crystal is relaxed with density functional theory in our DFT code, a plane-wave PAW code, using PBE, a GGA functional, with spin. DFT starts from a learned potential's guess (PET-MAD or PET-OMat) where that lies near the starting structure, and from the starting structure too where the guess goes far. A few collinear magnetic orders are tried wherever a moment survives, and the relaxation keeps the starting symmetry unless such an order lowers it. All this is at 0 K, for perfectly ordered crystals, without zero-point energy, spin–orbit coupling, a Hubbard U or long-range dispersion forces.", "caveats": ["Holding 4f in the core can leave false steps in formation energy against La and Lu, which keep it in the valence. We haven't measured them in PBE. A frozen 4f shell overstates the lanthanides' contraction. In our r²SCAN tests against measured cells, insulators' volumes were typically 2% too large with Pr or Nd and 1 to 2% too small with Dy to Tm, against 0.5% too large with Y, La or Lu.", "Our PAW files hold the 4f electrons of Nd in the core, as those of a trivalent ion, so its 4f moments and levels are left out unless a method treats that shell by name."]}, "notes": ["Nd is calculated as trivalent, with its 4f electrons held in the core, so their moment and levels are left out. Its PAW file is pslibrary's, regenerated by Quantum ESPRESSO 7.5's atomic code with an added f projector that was set by agreement with VASP.", "Holding 4f in the core can leave false steps in formation energy against La and Lu, which keep it in the valence. We haven't measured them in PBE. A frozen 4f shell overstates the lanthanides' contraction. In our r²SCAN tests against measured cells, insulators' volumes were typically 2% too large with Pr or Nd and 1 to 2% too small with Dy to Tm, against 0.5% too large with Y, La or Lu."], "values": {"volume_Å3_per_atom": 17.24, "density_g_per_cm3": 7.62, "formation_energy_eV_per_atom": -1.319, "band_gap_eV": 0.0, "magnetic_order_without_4f_moments": "none"}, "structure": {"cell": {"a": 5.167}, "sites": [["Nd", "4a", 0, 0, 0], ["N", "4b", 0.5, 0.5, 0.5]], "relaxed_in": "PBE", "starting_structure": "a measured one from the Crystallography Open Database", "before_relaxation": {"space_group": "Fm-3m", "cell": {"a": 5.132}, "sites": [["Nd", "4a", 0, 0, 0], ["N", "4b", 0.5, 0.5, 0.5]]}}, "measured": ["Measured at an unlisted temperature: a = 5.132 Å (Monatshefte für Chemie 111, 945, 1980; COD 1537963). The relaxed volume is 2.1% larger."], "notes_on_the_results": {"notes": ["Relaxed NdN: space group Fm-3m, 2 atoms in the primitive cell, 17.24 Å³ per atom, 7.62 g/cm³", "Neighbours: Nd has 6 N at 2.58 Å and 12 Nd at 3.65 Å [NdN₆ octahedron]. N has 6 Nd at 2.58 Å.", "Formation energy: −1.319 eV per atom, from double hcp Nd (space group P6_3/mmc) and N₂ molecules.", "Magnetism: no moments. No lower state came from starting with parallel spins. Nd's 4f moment is left out, since its 4f electrons are held in the core.", "Band gap (PBE): none, as the valence and conduction bands overlap, by at least 0.11 eV. The density of states at the Fermi level, averaged over about 0.1 eV, is 0.03 per eV per atom."]}, "run_times": {"this_calculation": ["Our DFT code, PBE single point, 4 runs (2 atoms): from 1 s (7×7×7 k-mesh, spin-polarised) to 2 s (12×12×12 k-mesh, spin-polarised, light settings) on 4 vCPUs (AMD EPYC), summing to 5 s.", "Our DFT code, PBE relaxation, 2 runs (2 atoms): 4 s (14×14×14 k-mesh, 5 steps) and 4 s (18×18×18 k-mesh, 4 steps) on 4 vCPUs (AMD EPYC).", "Our DFT code, PBE single point with band energies, 4 runs (2 atoms, 11×11×11 k-mesh): from 1 s (bands at 8 k-points) to 3 s (bands at 624 k-points) on 4 vCPUs (AMD EPYC), summing to 7 s.", "Together these used 80 vCPU-seconds."]}}